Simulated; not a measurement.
{"formula": "Rh8PdPt2", "space_group": "C2/m", "property": "Bader charges", "method": {"name": "r²SCAN, with Bader's analysis of the density", "program": "our DFT code", "known_error": "In our tests on over 100 crystals, our DFT code's and VASP's mean charges of an element differed by 0.01 e in the median, and by about 0.3 e at most, in perchlorates, where our DFT code's match a calculation with all the electrons."}, "notes": ["A Bader charge is not an oxidation state: in a salt it's usually smaller, and in an alloy it also counts how the atoms share the space.", "Our own script averages the atoms' charges, and gives any maximum of the density on a bond between two like atoms of a non-metal or metalloid to those atoms.", "Electrons between the atoms, as in an electride, count as an atom's unless the density has a maximum there.", "The values leave out spin–orbit coupling."], "structure": {"cell": {"a": 13.825, "b": 3.834, "c": 6.071, "beta": 105.35}, "sites": [["Rh", "4i", 0.0892, 0, 0.4588], ["Rh", "4i", 0.1816, 0, 0.907], ["Rh", "4i", 0.3643, 0, 0.8211], ["Rh", "4i", 0.4559, 0, 0.276], ["Pd", "2a", 0, 0, 0], ["Pt", "4i", 0.2721, 0, 0.3595]], "relaxed_in": "r²SCAN", "starting_structure": "a calculated one from the Alexandria database"}, "values": {"mean_charges_e": {"Rh": 0.07, "Pd": -0.08, "Pt": -0.26}, "mean_basin_volumes_Å3": {"Rh": 13.7, "Pd": 14.0, "Pt": 15.6}}, "ground_state": {"method": "r²SCAN", "program": "our DFT code", "energy_above_hull_meV_per_atom": 32, "magnetic_order": "none"}, "run_times": {"this_property": ["Our DFT code, r²SCAN single point with Bader charges (11 atoms, 600 k-points): 35 s on 16 vCPUs (Intel Xeon)."]}}